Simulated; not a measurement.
{"material": "amorphous SiO₂/largely crystalline HfO₂ with an oxide layer of 75% Nb and 25% Ac", "family": "dipole layers between amorphous silica and largely crystalline hafnia", "design": {"dopant": "Ac", "codopant": "Nb", "share": 75}, "added_cations_1e14_per_cm2": {"Ac": 1.81, "Nb": 5.44}, "method": "Learned potentials made this structure. NEP89 quenched the two films, and PET-MAD relaxed them, and then, with every mass set to 25 u, melted the middle of the stack at 5000 K, held it at 3200 K for 4.5 ps, cooled it to 1400 K in 9 ps and then to 100 K, and relaxed it. r²SCAN at 500 eV (PAW, Γ point, dipole correction) then relaxed it for up to 12 steps, towards 0.12 eV/Å. Atoms tagged 0 stayed where the potentials put them, and those tagged 2 moved as one body. The undoped stacks' and crystalline oxides' values were calculated beforehand in the DFT code, with the same PAW files. A threshold shift is the vacuum step of a blank, which is the same stack with a layer of HfO₂, less this stack's.", "check_against_measurements": "This method missed its check: for six elements, differences between mean shifts were 0.32 V off, where 0.25 was allowed and predicting no change gives 0.44. That supports a large change's direction, and not its size. The other quantities are unchecked. No measured shift was compared for Ac. No measured shift was compared for Nb.", "limits": "There is no silicon channel, gate metal or fixed charge, and the layer was put at the interface by hand. The potentials have no explicit long-range electrostatics. PET-MAD's energies favour large dipoles more than r²SCAN's do, so it probably exaggerates differences between layers. The slab's free faces can set its gap. The melt's height is fixed by an assumed volume for each oxide, which the added thickness mostly repeats.", "note": "This is one small glass. Its step scatters from glass to glass by 0.6 to 1.2 V, depending on the layer, so only the mean of many is a prediction. A state's shares are as the DFT code divides it among the atoms, and another division would give other shares.", "zero_of_the_shifts": "The blank only adds HfO₂ to HfO₂, which should shift nothing, yet its vacuum step lies 0.26 ± 0.05 V from that of the stack with no layer, for an unknown cause. So the zero of these shifts is unsure by about that much, and those from the blank were mostly more negative than the measured ones. This layer's mean shift is negative from the blank and positive from the stack with no layer, so the calculation doesn't show which way it moves a threshold.", "threshold_shift_of_all_cells_V": {"mean": -0.181, "standard_error": 0.074, "cells": 128, "mean_from_the_stack_with_no_layer": 0.084}, "r2SCAN": {"vacuum_step_hafnia_less_silica_eV": -1.162, "slab_gap_eV": 3.04, "highest_filled_state_shares": {"O": 0.94, "Si": 0.04, "Hf": 0.0, "Nb": 0.0, "Ac": 0.01}, "lowest_empty_state_shares": {"O": 0.33, "Si": 0.0, "Hf": 0.05, "Nb": 0.62, "Ac": 0.0}, "threshold_shift_V": -0.422, "largest_force_left_eV_per_angstrom": 0.088, "dopants": {"Ac": {"effective_coordination_number": 6.47, "oxygen_bond_angstrom": 2.514, "share_of_its_oxygens_on_Si": 0.2, "share_of_its_oxygens_on_Hf": 0.8}, "Nb": {"effective_coordination_number": 5.07, "oxygen_bond_angstrom": 1.952, "share_of_its_oxygens_on_Si": 0.14, "share_of_its_oxygens_on_Hf": 0.83}}, "Si_O_Si_bridges": 45, "oxygens_on_one_Si": 6, "O_O_bonds": 0}, "structure_from_the_learned_potentials": {"cell_angstrom": [10.5, 10.5, 30.0], "elements": "O O Si O O O O Si O O O Si O O O Si O Si Si O O O O O O O Si O Si Si O O O Si O O Si O Si O Si O O O O Si O O Si O Si O O O O Si O O Si O O Si Si O O Si Si O Si Si O O O Hf O Hf O Hf Hf Hf Hf Hf O O O O O Hf O O O O O O O Hf O Hf O Hf O Hf O O Hf O Hf O Hf O O O Hf O O O O Hf O O O O O Hf O Hf Hf O O O Hf O Hf O O O O Hf O Hf O O O O Nb Nb Ac O O Ac O Nb O O Nb O O Nb O O O O O O O O O O O Nb", "tags": "01110110011110011111010011011001010100000110011000001100011110110000110111122212122222121112121122212221112212111122212212121121121111112222212111111111111111111111111111", "positions_angstrom": [[8.967, 6.445, 8.338], [9.764, 9.698, 12.602], [1.461, 2.235, 13.795], [4.877, 6.735, 9.93], [9.405, 0.626, 8.224], [8.526, 6.342, 12.583], [9.409, 4.944, 10.542], [9.169, 3.607, 6.469], [5.308, 5.463, 5.51], [7.462, 0.292, 13.474], [7.676, 6.354, 17.065], [0.373, 4.672, 14.643], [3.66, 7.793, 11.898], [7.286, 8.563, 8.102], [1.901, 3.538, 7.751], [0.566, 10.482, 12.004], [7.226, 8.682, 12.503], [2.046, 4.387, 9.103], [9.519, 10.35, 9.626], [2.853, 9.426, 9.844], [4.008, 9.13, 7.591], [3.668, 4.633, 9.182], [6.119, 5.39, 7.943], [0.86, 5.498, 9.011], [1.911, 9.641, 12.272], [4.448, 10.366, 11.626], [3.455, 10.267, 8.586], [8.477, 3.686, 12.686], [3.244, 9.288, 11.411], [6.698, 5.622, 6.391], [3.082, 10.198, 5.429], [8.254, 10.476, 10.686], [2.336, 0.606, 7.762], [7.338, 7.143, 11.908], [7.866, 4.524, 6.044], [0.645, 1.426, 12.688], [9.377, 0.523, 6.597], [7.292, 7.122, 6.035], [1.704, 3.716, 6.148], [3.676, 7.601, 5.295], [1.979, 0.696, 6.168], [0.341, 0.29, 10.428], [5.943, 6.389, 12.212], [3.804, 6.419, 7.475], [4.608, 0.813, 9.109], [2.98, 3.647, 11.631], [6.239, 1.778, 11.296], [8.884, 2.026, 6.145], [8.414, 7.812, 9.012], [9.402, 3.874, 8.054], [4.685, 5.792, 8.666], [0.396, 0.261, 6.02], [1.755, 3.759, 10.573], [2.505, 3.271, 13.128], [2.661, 4.949, 5.585], [9.754, 5.168, 8.959], [0.123, 4.007, 5.787], [3.954, 0.891, 17.09], [8.205, 10.009, 12.251], [3.779, 5.066, 11.827], [7.634, 7.397, 10.357], [7.172, 8.71, 6.468], [9.296, 4.948, 12.18], [3.802, 2.384, 11.106], [8.358, 9.813, 6.099], [4.127, 9.036, 5.974], [3.829, 6.07, 5.892], [2.122, 2.226, 5.592], [4.498, 6.474, 11.488], [4.878, 1.222, 10.727], [5.762, 9.239, 5.802], [9.669, 8.768, 9.288], [0.573, 7.089, 16.755], [0.276, 3.177, 19.132], [0.425, 3.051, 14.693], [3.849, 9.468, 23.17], [0.347, 5.587, 24.65], [2.096, 1.632, 24.273], [5.966, 6.116, 15.935], [7.344, 4.224, 23.18], [5.566, 5.973, 20.561], [2.097, 6.884, 24.278], [9.087, 5.634, 22.698], [7.349, 8.032, 24.705], [9.085, 0.384, 22.687], [0.347, 8.03, 24.701], [9.923, 10.215, 18.867], [0.346, 4.221, 23.175], [8.964, 2.18, 19.094], [4.265, 9.203, 14.439], [2.115, 2.356, 19.188], [5.6, 8.354, 22.889], [5.205, 7.286, 18.95], [2.096, 5.633, 22.695], [0.42, 4.524, 20.856], [9.168, 6.046, 20.639], [7.344, 2.779, 24.703], [7.346, 9.47, 23.17], [9.093, 3.108, 22.886], [7.316, 3.316, 19.55], [9.096, 8.354, 22.886], [0.346, 9.469, 23.172], [7.341, 0.337, 24.644], [3.729, 4.51, 20.884], [5.682, 0.569, 20.557], [0.359, 7.076, 20.95], [9.092, 1.633, 24.272], [5.595, 3.107, 22.889], [0.667, 8.876, 17.846], [5.598, 5.636, 22.696], [7.253, 1.832, 20.897], [3.887, 9.652, 21.062], [1.95, 0.682, 20.598], [3.232, 4.473, 17.869], [3.848, 0.334, 24.643], [2.098, 3.104, 22.884], [0.347, 2.777, 24.696], [9.134, 0.548, 20.594], [5.594, 0.384, 22.685], [3.847, 8.029, 24.7], [5.704, 4.567, 19.138], [2.097, 8.354, 22.886], [7.735, 1.762, 16.295], [5.598, 6.883, 24.283], [4.03, 6.582, 16.392], [6.047, 0.864, 17.077], [5.594, 1.63, 24.273], [5.408, 0.816, 15.034], [2.184, 9.708, 19.107], [0.338, 0.336, 24.643], [3.962, 3.206, 19.337], [7.376, 9.761, 20.959], [1.924, 6.027, 20.623], [5.693, 2.1, 18.799], [9.934, 9.891, 16.478], [0.344, 9.897, 21.159], [7.343, 5.587, 24.66], [9.095, 6.884, 24.282], [3.843, 2.776, 24.702], [3.847, 4.221, 23.177], [2.094, 0.382, 22.69], [2.295, 1.172, 14.672], [3.846, 5.586, 24.652], [5.167, 9.838, 18.915], [2.414, 5.884, 17.009], [3.779, 8.519, 19.508], [7.345, 8.441, 18.594], [0.111, 2.15, 17.302], [7.373, 6.959, 20.541], [6.608, 2.708, 13.517], [0.738, 4.98, 18.128], [9.225, 0.942, 17.271], [8.895, 4.759, 18.958], [6.0, 4.476, 15.05], [9.594, 5.921, 17.371], [3.941, 1.653, 20.717], [6.553, 9.477, 16.307], [3.335, 10.479, 15.624], [0.176, 5.108, 13.082], [2.171, 9.34, 16.468], [9.586, 7.386, 18.712], [1.757, 5.212, 15.339], [0.273, 1.844, 20.761], [3.732, 7.101, 20.907], [7.554, 0.302, 18.341], [6.367, 7.558, 14.663], [9.649, 5.1, 15.633], [7.397, 4.532, 21.109], [2.33, 7.164, 18.734], [6.136, 9.434, 14.46]]}, "structure_after_r2SCAN": {"cell_angstrom": [10.5, 10.5, 30.0], "elements": "O O Si O O O O Si O O O Si O O O Si O Si Si O O O O O O O Si O Si Si O O O Si O O Si O Si O Si O O O O Si O O Si O Si O O O O Si O O Si O O Si Si O O Si Si O Si Si O O O Hf O Hf O Hf Hf Hf Hf Hf O O O O O Hf O O O O O O O Hf O Hf O Hf O Hf O O Hf O Hf O Hf O O O Hf O O O O Hf O O O O O Hf O Hf Hf O O O Hf O Hf O O O O Hf O Hf O O O O Nb Nb Ac O O Ac O Nb O O Nb O O Nb O O O O O O O O O O O Nb", "tags": "01110110011110011111010011011001010100000110011000001100011110110000110111122212122222121112121122212221112212111122212212121121121111112222212111111111111111111111111111", "positions_angstrom": [[8.967, 6.445, 8.338], [9.834, 9.761, 12.599], [1.473, 2.367, 13.766], [4.888, 6.748, 9.918], [9.405, 0.626, 8.224], [8.548, 6.371, 12.58], [9.396, 4.974, 10.525], [9.169, 3.607, 6.469], [5.308, 5.463, 5.51], [7.548, 0.376, 13.444], [7.907, 6.669, 16.988], [0.539, 4.909, 14.504], [3.641, 7.822, 11.882], [7.286, 8.563, 8.102], [1.901, 3.538, 7.751], [0.618, 10.577, 12.004], [7.319, 8.735, 12.509], [2.048, 4.39, 9.099], [9.556, 10.359, 9.624], [2.853, 9.435, 9.845], [4.008, 9.13, 7.591], [3.671, 4.632, 9.174], [6.119, 5.39, 7.943], [0.86, 5.498, 9.011], [1.982, 9.775, 12.286], [4.516, 10.369, 11.59], [3.455, 10.267, 8.586], [8.676, 3.73, 12.723], [3.276, 9.334, 11.407], [6.698, 5.622, 6.391], [3.082, 10.198, 5.429], [8.297, 10.509, 10.678], [2.336, 0.606, 7.762], [7.369, 7.195, 11.918], [7.866, 4.524, 6.044], [0.641, 1.53, 12.685], [9.377, 0.523, 6.597], [7.292, 7.122, 6.035], [1.704, 3.716, 6.148], [3.676, 7.601, 5.295], [1.979, 0.696, 6.168], [0.377, 0.324, 10.418], [5.95, 6.497, 12.226], [3.804, 6.419, 7.475], [4.608, 0.813, 9.109], [3.039, 3.674, 11.594], [6.284, 1.813, 11.27], [8.884, 2.026, 6.145], [8.414, 7.812, 9.012], [9.402, 3.874, 8.054], [4.685, 5.792, 8.666], [0.396, 0.261, 6.02], [1.782, 3.763, 10.57], [2.569, 3.335, 13.095], [2.661, 4.949, 5.585], [9.754, 5.168, 8.959], [0.123, 4.007, 5.787], [4.116, 1.259, 16.985], [8.278, 10.067, 12.242], [3.832, 5.096, 11.796], [7.637, 7.413, 10.358], [7.172, 8.71, 6.468], [9.383, 5.02, 12.156], [3.836, 2.393, 11.085], [8.358, 9.813, 6.099], [4.127, 9.036, 5.974], [3.829, 6.07, 5.892], [2.122, 2.226, 5.592], [4.513, 6.526, 11.482], [4.929, 1.24, 10.711], [5.762, 9.239, 5.802], [9.674, 8.771, 9.292], [0.792, 7.419, 16.58], [0.518, 3.503, 18.927], [0.502, 3.29, 14.631], [4.113, 9.875, 23.005], [0.612, 5.994, 24.485], [2.36, 2.038, 24.108], [6.099, 6.286, 16.053], [7.609, 4.631, 23.015], [5.827, 6.343, 20.372], [2.362, 7.291, 24.113], [9.352, 6.041, 22.533], [7.614, 8.439, 24.54], [9.349, 0.79, 22.522], [0.611, 8.436, 24.536], [10.09, 10.497, 18.743], [0.611, 4.628, 23.01], [9.199, 2.52, 18.908], [4.388, 9.405, 14.373], [2.369, 2.711, 19.038], [5.864, 8.76, 22.724], [5.439, 7.637, 18.742], [2.36, 6.04, 22.53], [0.695, 4.924, 20.636], [9.446, 6.411, 20.459], [7.609, 3.186, 24.537], [7.611, 9.877, 23.005], [9.358, 3.514, 22.721], [7.563, 3.682, 19.369], [9.36, 8.761, 22.721], [0.61, 9.876, 23.006], [7.606, 0.744, 24.479], [4.027, 4.906, 20.726], [5.937, 0.953, 20.39], [0.625, 7.458, 20.832], [9.357, 2.04, 24.107], [5.86, 3.514, 22.724], [0.9, 9.166, 17.772], [5.863, 6.043, 22.531], [7.501, 2.219, 20.73], [4.166, 10.037, 20.892], [2.208, 1.075, 20.442], [3.41, 4.892, 17.809], [4.113, 0.741, 24.478], [2.363, 3.511, 22.718], [0.612, 3.184, 24.53], [9.378, 0.932, 20.435], [5.858, 0.791, 22.52], [4.112, 8.435, 24.535], [5.973, 4.961, 18.904], [2.362, 8.761, 22.721], [7.931, 1.991, 16.095], [5.863, 7.29, 24.118], [4.15, 6.899, 16.213], [6.22, 1.162, 16.956], [5.859, 2.037, 24.108], [5.501, 1.013, 14.945], [2.412, 10.072, 19.002], [0.603, 0.743, 24.478], [4.205, 3.586, 19.172], [7.622, 10.15, 20.815], [2.189, 6.423, 20.476], [5.926, 2.476, 18.629], [10.15, 10.159, 16.373], [0.605, 10.298, 20.999], [7.608, 5.994, 24.495], [9.36, 7.291, 24.117], [4.108, 3.183, 24.537], [4.111, 4.627, 23.012], [2.358, 0.788, 22.525], [2.276, 1.316, 14.685], [4.111, 5.993, 24.487], [5.403, 10.218, 18.746], [2.55, 6.219, 16.812], [4.026, 8.892, 19.336], [7.652, 8.818, 18.473], [0.364, 2.39, 17.161], [7.631, 7.315, 20.392], [6.736, 2.831, 13.522], [0.91, 5.248, 17.837], [9.428, 1.231, 17.12], [9.14, 5.08, 18.792], [6.146, 4.637, 15.211], [9.799, 6.238, 17.189], [4.206, 2.051, 20.571], [6.69, 9.738, 16.247], [3.517, 10.766, 15.553], [0.315, 5.287, 12.935], [2.484, 9.552, 16.466], [9.874, 7.678, 18.598], [1.936, 5.453, 15.158], [0.508, 2.23, 20.587], [4.002, 7.51, 20.741], [7.756, 0.682, 18.215], [6.476, 7.687, 14.707], [9.824, 5.433, 15.459], [7.63, 4.896, 20.932], [2.516, 7.532, 18.599], [6.246, 9.537, 14.426]]}, "run_times": ["melt and quench of 2 cells with the learned potential PET-MAD, 64 runs (170 atoms): 3,037 to 6,193 s each on 4 vCPUs (AMD EPYC, Intel Xeon).", "r²SCAN relaxation, 128 runs (170 atoms): 350 to 2,711 s each on 16 vCPUs (AMD EPYC, Intel Xeon).", "HSE06 single point, 4 runs (170 atoms): 1,071 to 3,193 s each on 16 vCPUs (AMD EPYC, Intel Xeon)."]}